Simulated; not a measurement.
{"formula": "C13H14FNO6", "space_group": "P-1", "property": "effective masses", "method": {"name": "r²SCAN+rVV10 without spin–orbit coupling or phonons, as the bare bands' conductivity masses, averaged over each edge's carriers at 300 K", "program": "The DFT code and BoltzTraP2 26.3.1"}, "notes": ["A carrier's mass is the harmonic mean over directions.", "The distance to the next band is the least at one k-point, among the states within 0.1 eV of the edge.", "Values are capped at 50 mₑ. A heavier mass is only rough, and the interpolation's noise can make it far too light.", "Coordinates of k are in the reciprocal axes of the conventional cell.", "The remaining notes are on the crystal's structure and ground state.", "In a crystal of molecules, the gap in r²SCAN+rVV10 was typically 35 to 45% narrower than by G₀W₀ in our tests."], "structure": {"cell": {"a": 7.325, "b": 7.876, "c": 12.393, "alpha": 90.14, "beta": 75.78, "gamma": 67.83}, "sites": [["C", "2i", 0.0318, 0.3131, 0.3895], ["C", "2i", 0.0329, 0.1842, 0.7053], ["C", "2i", 0.1766, 0.6682, 0.2317], ["C", "2i", 0.2049, 0.4909, 0.2915], ["C", "2i", 0.186, 0.6661, 0.5643], ["C", "2i", 0.2063, 0.6318, 0.1075], ["C", "2i", 0.226, 0.4617, 0.0626], ["C", "2i", 0.2222, 0.761, 0.0314], ["C", "2i", 0.2511, 0.4245, 0.949], ["C", "2i", 0.2522, 0.7235, 0.9173], ["C", "2i", 0.2619, 0.5559, 0.8763], ["C", "2i", 0.3858, 0.0589, 0.6944], ["C", "2i", 0.468, 0.1568, 0.6025], ["H", "2i", 0.1064, 0.3157, 0.4553], ["H", "2i", 0.1233, 0.1874, 0.3326], ["H", "2i", 0.1863, 0.7764, 0.5117], ["H", "2i", 0.2197, 0.3544, 0.1162], ["H", "2i", 0.2561, 0.6775, 0.6307], ["H", "2i", 0.2603, 0.2921, 0.9183], ["H", "2i", 0.2661, 0.8269, 0.8625], ["H", "2i", 0.2779, 0.5341, 0.5135], ["H", "2i", 0.2814, 0.5272, 0.788], ["H", "2i", 0.3715, 0.9279, 0.4372], ["H", "2i", 0.3874, 0.9291, 0.6627], ["H", "2i", 0.3846, 0.1796, 0.5386], ["H", "2i", 0.4688, 0.0335, 0.7586], ["H", "2i", 0.459, 0.2887, 0.6356], ["O", "2i", 0.0291, 0.4707, 0.3261], ["O", "2i", 0.0573, 0.1001, 0.6182], ["O", "2i", 0.1134, 1.0123, 0.1632], ["O", "2i", 0.1761, 0.1751, 0.7555], ["O", "2i", 0.2891, 1.022, -0.0028], ["O", "2i", 0.3665, 0.3907, 0.3054], ["N", "2i", 0.2085, 0.9435, 0.0668], ["F", "2i", 0.325, 0.7245, 0.2495]], "relaxed_in": "r²SCAN+rVV10", "starting_structure": "a measured one from the Crystallography Open Database"}, "values": {"electron_mass_mₑ": 9.1, "electron_masses_by_direction_mₑ": {"along a": 3.6, "at 6° from the normal to the ac plane": 19, "normal to the ab plane": "over 50"}, "electron_density_of_states_mass_mₑ": 9.9, "effective_density_of_conduction_states_at_300_K_per_cm3": 7.9e+20, "conduction_bottom_at": "near k = (0.07, 0.29, 0.4)", "distance_to_the_next_conduction_band_eV": 0.14, "hole_mass_mₑ": 7.1, "hole_masses_by_direction_mₑ": {"at 6° from a": 2.9, "at 9° from the normal to the ac plane": 15, "normal to the ab plane": "over 50"}, "hole_density_of_states_mass_mₑ": 6.5, "effective_density_of_valence_states_at_300_K_per_cm3": 4.2e+20, "valence_top_at": "zone-boundary point k = (0, 0.5, −0.5)", "distance_to_the_next_valence_band_eV": 0.13}, "ground_state": {"method": "r²SCAN+rVV10", "program": "dft", "energy_above_hull_meV_per_atom": 338, "magnetic_order": "none"}, "notes_on_the_results": {"notes": ["The conduction band comes within 0.02 eV of its bottom at the zone-boundary point k = (0, 0.5, −0.5) too.", "Electrons, whose edge lies at a point near k = (0.07, 0.29, 0.4): 3.59 mₑ along a, 19.1 at 6° from the normal to the ac plane and 3400 normal to the ab plane, with a harmonic mean of 9.06. Their band comes within 0.02 eV of that edge at the zone-boundary point k = (0, 0.5, −0.5), where the gap counts as direct. Their density-of-states mass, with all bands and valleys, is 9.93 mₑ. At the edge's own wavevector, the next band lies 0.36 eV higher. Among the states within 0.1 eV of the edge, that vertical distance falls to about 0.14 eV.", "Holes, whose edge lies at the zone-boundary point k = (0, 0.5, −0.5): 2.93 mₑ at 6° from a, 15.2 at 9° from the normal to the ac plane and 57 normal to the ab plane, with a harmonic mean of 7.08. Their density-of-states mass, with all bands and valleys, is 6.52 mₑ. At the edge's own wavevector, the next band lies 0.37 eV lower. Among the states within 0.1 eV of the edge, that vertical distance falls to about 0.13 eV.", "The remaining notes are on the crystal's structure and ground state.", "Its volume ends 6% smaller than in the measured structure from which it began. The calculation leaves out thermal and zero-point expansion."], "on_the_method": {"known_error": "We have no test on crystals of molecules or on bands as narrow as its electrons' and holes', whose masses depend strongly on the functional, and whose real carriers often hop as small polarons."}}, "run_times": {"this_property": ["r²SCAN+rVV10 single point with band energies, 6 runs (70 atoms, 18 k-points): from 23 s (bands at 46 k-points) to 2.0 min (bands at 320 k-points) on 16 vCPUs, summing to 5.8 min.", "BoltzTraP2, band interpolation and Boltzmann transport (70 atoms, 5 bands, 344 irreducible k-points): 3 s on 4 vCPUs (AMD EPYC).", "Together these used 92 vCPU-minutes."]}}